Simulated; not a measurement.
{"formula": "Zr2Cr4Si5", "space_group": "Ibam", "property": "plasma frequency and Fermi velocity", "method": {"name": "r²SCAN", "program": "The DFT code and BoltzTraP2 26.3.1", "known_error": "In our tests on 28 metals, its plasma frequencies missed the measured ones by 13% in the median and were mostly too high, most of all in the magnets Fe and FeSn, at 1.7 and 2.6 times the measured."}, "notes": ["BoltzTraP2 interpolated the bands from 531 irreducible k-points. The sums over the Fermi surface are at 300 K, without spin–orbit coupling. The plasma frequency is Drude's, unscreened. All electrons are taken to have one mean free path λ, which isn't calculated. Correlations that make electrons heavier are left out.", "These are the figures of the magnetic order that is given, and can change much with that order.", "The remaining notes are on the crystal's structure and ground state.", "r²SCAN puts the magnetic metals Cr, Fe and Co too low in energy beside many of their compounds, so one that has been made can seem unstable, most of all where that element is among its competing phases.", "r²SCAN can give a metal moments that are too large, or that the real one lacks, and can choose the wrong order."], "caution": "The crystal's structure or ground state is in some doubt; see the notes after the results.", "structure": {"cell": {"a": 7.671, "b": 16.182, "c": 4.983}, "sites": [["Zr", "8j", 0.1226, 0.1416, 0], ["Cr", "8g", 0, 0.3098, 0.25], ["Cr", "8j", 0.2456, 0.4391, 0], ["Si", "4a", 0, 0, 0.25], ["Si", "8j", 0.0744, 0.5633, 0], ["Si", "8j", 0.2062, 0.7882, 0]], "relaxed_in": "r²SCAN", "starting_structure": "a measured one from the Crystallography Open Database"}, "values": {"plasma_frequency_eV": 1.66, "rms_fermi_velocity_1e5_m_per_s": 1.79, "resistivity_times_mean_free_path_1e-16_ohm_m2": 34.9, "lowest_plasma_frequency_eV": 1.08, "highest_plasma_frequency_eV": 2.29, "resistivity_times_mean_free_path_along_best_axis_1e-16_ohm_m2": 20.5, "resistivity_times_mean_free_path_along_worst_axis_1e-16_ohm_m2": 68.2}, "ground_state": {"method": "r²SCAN", "program": "dft", "energy_above_hull_meV_per_atom": 18, "magnetic_order": "antiferromagnetic"}, "notes_on_the_results": {"notes": ["The plasma frequency is 2.29 eV along c, 1.34 along b and 1.08 along a, with a root mean square of 1.66.", "The resistivity times λ is 20.5 × 10⁻¹⁶ Ω m² along c, 44.4 along b and 68.2 along a, with a harmonic mean of 34.9.", "The remaining notes are on the crystal's structure and ground state.", "In its magnetic order, a distortion shifts atoms by up to 0.03 Å, which is averaged out in the structure that is given."]}, "run_times": {"this_property": ["r²SCAN single point with band energies, 6 runs (22 atoms, 320 k-points, spin-polarised): from 94 s (bands at 74 k-points) to 2.8 min (bands at 320 k-points) on 16 vCPUs (AMD EPYC), summing to 14 min.", "BoltzTraP2, band interpolation and Boltzmann transport, 3 runs (22 atoms, 18 bands): from 4 s (74 irreducible k-points) to 5 s (531 irreducible k-points) on 4 vCPUs (AMD EPYC), summing to 13 s.", "Together these used 3.8 vCPU-hours."]}}